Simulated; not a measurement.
{"formula": "Cs2Pt(IO3)6", "space_group": "R-3", "property": "band gap under pressure", "method": {"name": "r²SCAN, from cells of slightly less and more volume with the shape and atoms relaxed, at 0 K", "program": "dft", "known_error": "In our tests of r²SCAN on nine mostly stiff crystals without moments, the gap's dE/d ln V was on average 1.0 eV from the measured one and its dE/dP 7 meV per GPa, though a soft crystal's error per GPa can be many times that."}, "notes": ["The slopes leave out spin–orbit coupling, which can change them.", "The remaining notes are on the crystal's structure and ground state.", "In our tests on compounds of Rh, Ir, Pd, Pt or Au with oxygen or a halogen, the gap in r²SCAN was typically 30 to 50% narrower than HSE06's, which may itself be too wide.", "With spin–orbit coupling a gap in r²SCAN is usually too narrow, so it needn't be nearer the real one than the gap without."], "caution": "Some of these results are doubtful; see the notes after them.", "structure": {"cell": {"a": 11.678, "c": 11.729}, "sites": [["Cs", "6c", 0, 0, 0.3377], ["Pt", "3a", 0, 0, 0], ["I", "18f", 0.0278, 0.417, 0.7726], ["O", "18f", 0.0386, 0.5703, 0.3625], ["O", "18f", 0.0556, 0.5306, 0.1301], ["O", "18f", 0.0766, 0.9205, 0.1049]], "relaxed_in": "r²SCAN", "starting_structure": "a calculated one from the Materials Cloud three-dimensional crystals database, as copied in the data set Massive Atomic Diversity"}, "values": {"gap_slope_with_pressure_meV_per_GPa": 26.2, "gap_slope_with_log_volume_eV": -0.68, "least_direct_gap_slope_with_log_volume_eV": -0.7, "hydrostatic_bulk_modulus_GPa": 26.0}, "ground_state": {"method": "r²SCAN", "program": "dft", "energy_above_hull_meV_per_atom": 0, "band_gap_eV": 2.88, "band_gap_with_spin_orbit_eV": 2.68, "magnetic_order": "none"}, "notes_on_the_results": {"notes": ["With 2% less and more volume (steps of 0.02 in ln V), and the shape and atoms relaxed, the pressure changes by +0.55 and −0.49 GPa, which is a bulk modulus of 26.0 GPa. Each 1% of volume changes a by 0.27% and c by 0.45%.", "The r²SCAN gap changes by +13 meV when squeezed and by −14 meV when stretched, so dE/d ln V is −0.68 eV and dE/dP is 26.2 meV per GPa.", "The least direct gap changes by +14 meV when squeezed and by −14 meV when stretched, so its dE/d ln V is −0.70 eV and its dE/dP is 26.9 meV per GPa.", "A slope of under 1 eV in the volume is within the method's error, so even its sign is unsure."]}, "run_times": {"this_property": ["r²SCAN relaxation in a fixed cell, 7 runs (27 atoms, 100 k-points): from 19 s (3 steps) to 41 s (8 steps) on 16 vCPUs (AMD EPYC), summing to 3.2 min.", "r²SCAN single point with band energies, 3 runs (27 atoms, 3×3×3 k-mesh, bands at 31 k-points): 10 to 12 s each on 16 vCPUs (AMD EPYC), summing to 33 s.", "Together these used 60 vCPU-minutes."]}}